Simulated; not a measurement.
{"property": "adsorption energy", "adsorbate": "C4F6", "adsorbate_name": "hexafluorobutadiene", "adsorbate_formula": "C4F6", "surface": "a free monolayer of h-BN", "series": ["Adsorption of the fluorocarbons on a free monolayer of h-BN, changing the carbon frame", "Adsorption of C4F6 on layered materials, changing the material"], "definition": "The energy of the slab with one adsorbate, less those of the relaxed clean slab and the free adsorbate, so that a negative one means binding. It has no zero-point, thermal or spin–orbit term.", "method": "Plane-wave PAW DFT, with a dipole correction and Gaussian smearing of 0.01 eV, extrapolated to none. r²SCAN+rVV10 relaxed the slabs at a cutoff of 570 eV with the Γ point. rev-vdW-DF2, RPBE-D3, HSE06-D3 and ωB97M-V are self-consistent single points on those structures, at 510 eV (570 for ωB97M-V). D3 is the dftd3 library's, with zero damping for RPBE and Becke–Johnson damping for HSE06. The free adsorbate is in a box, at Γ, relaxed from a conformer that the learned potential OrbMol chose. The DFT code's cutoffs are the middle of a smooth edge, and its single points have its search for lower electronic states. The slab's runs have no spin, and that with the adsorbate was tested for a magnetic state.", "slab": "The sheet has the bulk crystal's lattice, and one atom is held so that it can't drift. Its cell has 25 B and 25 N, and one adsorbate on one side, which is 0.74 per nm².", "search": "The learned potential PET-MAD with D3 and another learned potential proposed poses from 240 starts and 62 further moves. DFT took a few steps in 10 trials, and went on to relax 4. The search was for the whole molecule, and didn't look for its reactions, whose products may lie much lower. Starts were put in contact, so a barrier may lie between the gas and a structure here.", "known_errors": "Against 9 measured energies of hydrocarbons, N₂ and CO on graphite or graphene, r²SCAN+rVV10 passed our check. It missed them by 0.01 eV on average (3% of their mean), and changes between like cases by 0.02 eV (7%). The other methods' errors in the energies were 6% in rev-vdW-DF2 and 6% in RPBE-D3. None of those adsorbates had F, so this case counts as unchecked. In 76 adsorptions of molecules on silicon and, less often, its oxide and nitride, mostly weak ones, the mean differences from our values corrected to CCSD(T) were 8% (0.05 eV) for r²SCAN+rVV10, 10% for rev-vdW-DF2, 12% for ωB97M-V, 15% for RPBE-D3 and 17% for HSE06-D3. In 70 random cases, two searches that were at least as thorough as this one differed by over 0.05 eV in five (by up to 1.2 eV, or about 50%), and in a sixth only one of them found a minimum with the molecule whole. So a lower structure is missed in a few per cent or more. In 25 cases, 1.3 to 2 times the area moved the energy by 0.02 eV on average (1%), and 0.19 at most. In 27 cases on nine crystalline faces, a slab half as thick again moved it by 0.01 eV on average (1%) and 0.08 at most, but on rutile TiO₂(110) the thickness moved it by up to 0.3 eV (12%).", "adsorption_energy_eV": {"r²SCAN+rVV10": -0.48, "rev-vdW-DF2": -0.38, "RPBE-D3": -0.28, "HSE06-D3": -0.35, "ωB97M-V": -0.47}, "agreement": "The 5 functionals agree on the sign. They span 0.20 eV, or 42% of r²SCAN+rVV10's value.", "in_r²SCAN+rVV10": {"geometry": {"about": "A bond here is a distance within 0.4 Å of the sum of two covalent radii, or 0.3 Å with H.", "binding": "No atom of it is within bonding distance of the surface, and it has no ordinary hydrogen bond.", "pair_that_comes_nearest_to_a_bond_ang": {"adsorbate C to surface B": 3.17}, "height_of_its_lowest_F_over_the_outermost_B_and_N_ang": 3.07, "largest_move_in_the_slab_but_for_H_ang": {"N": 0.08}, "shortest_distance_to_its_periodic_images_ang": 6.6}, "parts_of_the_energy_eV": {"straining_the_slab": 0.0, "straining_the_adsorbate": 0.06, "joining_the_two_in_those_shapes": -0.54}, "rVV10's_term_within_the_whole_eV": -0.34, "bader_charges_e": {"net_on_the_adsorbate's_atoms": -0.03}, "dipole_of_the_free_adsorbate_debye": 1.0, "shift_of_the_vacuum_level_on_adsorption_eV": -0.04, "other_relaxed_structures": [{"binding": "No atom of it is within bonding distance of the surface, and it has no ordinary hydrogen bond.", "energy_from_the_same_zero_eV": -0.42}], "structure": {"about": "In Å, from the slab's nearest atom, with z along the outward normal.", "cell_ang": [[12.503, 0.0, 0.0], [-6.251, 10.828, 0.0], [0.0, 0.0, 21.0]], "adsorbate": ["F 3.69 5.41 3.07", "C 2.55 4.76 3.10", "F 1.52 5.56 3.11", "C 2.49 3.42 3.12", "F 3.65 2.75 3.10", "C 1.30 2.61 3.13", "F 0.13 3.28 3.11", "C 1.24 1.27 3.12", "F 0.10 0.62 3.10", "F 2.27 0.47 3.11"], "nearest_atoms_of_the_slab": ["B 0.00 0.00 0.00", "B 2.50 0.00 0.00", "B 2.50 4.33 -0.03", "B 3.75 2.17 -0.02", "B 1.25 2.17 -0.04", "N 0.00 1.44 -0.02", "N 3.75 3.61 -0.03", "B 3.75 6.50 0.01", "B 1.25 6.50 0.01", "N 2.50 5.77 0.00", "N 2.50 1.44 -0.03", "B 0.00 4.33 -0.02", "N 1.25 3.61 -0.04", "N 5.00 5.78 0.00", "N -1.25 3.61 -0.01", "N 0.00 5.78 0.00", "N 1.25 -0.72 0.01", "B 5.00 4.33 0.00", "B -1.25 2.17 -0.01", "N -1.25 -0.72 0.01", "N 5.00 1.44 0.00", "N 3.75 -0.72 0.01"]}}, "orbital_levels_from_the_vacuum_eV": {"about": "A thin slab's edges differ from a thick crystal's, and may be those of either face. An empty level within 1.2 eV of the vacuum is left out.", "r²SCAN+rVV10": {"clean_slab_over_the_whole_zone": {"highest_filled": -6.03}, "free_adsorbate": {"highest_filled": -6.39, "lowest_empty": -1.8}, "clean_slab_on_the_mesh": {"highest_filled": -6.44}, "with_the_adsorbate_on_the_mesh": {"highest_filled": -5.89, "lowest_empty": -1.81, "shares_of_those_on_the_adsorbate": [0.92, 0.97]}}, "HSE06": {"clean_slab_over_the_whole_zone": {"highest_filled": -6.57}, "free_adsorbate": {"highest_filled": -7.12, "lowest_empty": -1.49}, "clean_slab_on_the_mesh": {"highest_filled": -7.0}, "with_the_adsorbate_on_the_mesh": {"highest_filled": -6.53, "lowest_empty": -1.5, "shares_of_those_on_the_adsorbate": [0.89, 0.97]}}}, "runs_below": "They are those on the slab with its adsorbate, and any that ran out of memory. The references' had like inputs, and are left out with their warnings. The first steps were stopped after six on purpose, which the DFT code can call a failure.", "run_times": ["relaxations with a learned potential, and not DFT (60 atoms): 40 s on one shared H100.", "search for poses with the learned potential PET-MAD-S 1.6.0 and D3 (60 atoms): 1,071 s on 16 vCPUs (AMD EPYC).", "r²SCAN+rVV10 first steps from several poses in the DFT code, 3 runs (60 atoms): 114 to 237 s each on 8 vCPUs (AMD EPYC, Intel Xeon).", "r²SCAN+rVV10 relaxation, 4 runs (60 atoms): 17 to 115 s each on 8 vCPUs (AMD EPYC).", "r²SCAN+rVV10 single point, 2 runs (60 atoms): 106 to 151 s each on 8 vCPUs (Intel Xeon).", "rev-vdW-DF2 and RPBE single points (60 atoms): 21 s on 8 vCPUs (AMD EPYC).", "HSE06 single point (60 atoms): 65 s on 8 vCPUs (AMD EPYC).", "ωB97M-V single point (60 atoms): 327 s on 8 vCPUs (AMD EPYC)."]}